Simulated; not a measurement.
{"formula": "Gd3CuSiS7", "space_group": "P6_3", "property": "spontaneous polarisation and its reversal", "method": {"name": "r²SCAN, with a search for a non-polar structure from which the Berry phase could be followed, at 0 K", "program": "The DFT code, with our own scripts for that search", "known_error": "The error of these figures isn't known, since our tests against measurement counted no such run."}, "notes": ["Of six far references that were found, DFT was given only the two that a learned potential, PET-OMat, chose after relaxing each itself. No value here is the potential's.", "References were sought only in the crystal's primitive cell. An antipolar order that needs a larger cell wasn't tried, and could lie far lower, even below the crystal.", "The remaining notes are on the crystal's structure and ground state.", "The gap in r²SCAN is typically 20 to 30% too narrow, by our tests.", "r²SCAN can choose the wrong magnetic order, or give one to a crystal that really has none."], "caution": "Some of these results are doubtful; see the notes after them.", "values": {"spontaneous_polarisation_μC_per_cm2": null, "switching_barrier_upper_bound_meV_per_atom": null, "polar_well_depth_upper_bound_meV_per_atom": null, "ideal_switching_field_upper_bound_MV_per_cm": null}, "structure": {"cell": {"a": 9.976, "c": 5.72}, "sites": [["Gd", "6c", 0.1271, 0.3571, 0], ["Cu", "2a", 0, 0, 0.4634], ["Si", "2b", "1/3", "2/3", 0.5888], ["S", "2b", "1/3", "2/3", 0.2217], ["S", "6c", 0.0911, 0.2544, 0.4771], ["S", "6c", 0.1088, 0.5851, 0.7349]], "relaxed_in": "r²SCAN", "starting_structure": "a calculated one from the Materials Project"}, "ground_state": {"method": "r²SCAN", "program": "dft", "energy_above_hull_meV_per_atom": 0, "magnetic_order": "ferrimagnetic", "kind_of_order_is_decided_in_this_method": false}, "notes_on_the_results": {"notes": ["No polarisation or barrier is given. The reference is a non-polar structure halfway to the reversed crystal, but it came out with no gap, or one under 0.15 eV, which in a magnet may be a failing of the calculation. Each atom is taken straight to a nearby place of its kind in the reversed copy, so routes on which a group turns far, and most on which layers slide, aren't tried.", "Relaxed with its symmetry held, the reference has space group C2/c, and came out 325 meV per atom above the crystal.", "With its own axes and origin, it has a = 10.526 Å, b = 16.764 Å, c = 5.704 Å and beta = 94.74°, with Gd at 4e (0, 0.6901, 0.25), Gd at 8f (0.2474, 0.4038, 0.2157), Cu at 4e (0, 0.5006, 0.25), Si at 4e (0, 0.1156, 0.25), S at 4a (0, 0, 0), S at 4c (0.25, 0.25, 0), S at 4e (0, 0.367, 0.25), S at 8f (0.1026, 0.1889, 0.4901) and S at 8f (0.1839, 0.4344, 0.7316).", "The reference lies so high that it says little of how firmly the crystal is polar, and no depth is given for the polar well.", "The search went on to far references, which take a large shear, or a shift of over 1.2 Å for some atom or 0.56 Å as a root mean square. Their paths' values are printed only for comparison, since a real crystal may well not switch by so long a route.", "A far one, in space group C222_1, lies 264 meV per atom above the crystal. Its unrelaxed path's barrier is 264 meV per atom, and it carries 14.9 μC/cm².", "A far one, in space group P6_3/m, lies 308 meV per atom above the crystal. Its unrelaxed path's barrier is 308 meV per atom, and it carries 42.8 μC/cm².", "The remaining notes are on the crystal's structure and ground state.", "The magnetic order is undecided, since the lowest states are too close to rank with confidence.", "The gap depends on the order: in r²SCAN and on the same k-points, another state, with opposed spins and no net moment, has a gap that is 0.05 eV wider."]}, "run_times": {"this_property": ["r²SCAN relaxation, 7 runs (24 atoms, spin-polarised): from 26 s (48 k-points, 2 steps) to 2.4 min (36 k-points, 17 steps) on 16 vCPUs (AMD EPYC), summing to 8.1 min.", "r²SCAN single point, 3 runs (24 atoms, spin-polarised): from 31 s (80 k-points) to 62 s (96 k-points) on 16 vCPUs (AMD EPYC), summing to 2.3 min.", "r²SCAN single point with band energies, 11 runs (24 atoms, spin-polarised): from 39 s (105 k-points, bands at 4 k-points) to 1.7 min (96 k-points, bands at 75 k-points) on 16 vCPUs, summing to 14 min.", "The learned potential PET-OMat, screening of polarisation-switching paths (24 atoms, 6 paths): 20 s on 4 vCPUs (Intel Xeon).", "r²SCAN single point with Berry-phase polarisation, 21 runs (24 atoms, 45 k-points, spin-polarised): 22 to 33 s each on 16 vCPUs (AMD EPYC), summing to 9.7 min.", "Together these used 9.0 vCPU-hours."]}}